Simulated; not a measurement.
{"formula": "ZnMnCr2F8", "space_group": "C2/m", "property": "magnetic ordering temperature, exchange couplings and magnons", "method": {"name": "r²SCAN+U (U = 1.7 eV on Mn and 1 eV on Cr) fit to collinear orders' energies, with a classical Monte Carlo", "program": "The DFT code and UppASD 6.0.2", "known_error": "On oxides and fluorides with a U it was mostly too low, and came within a quarter of the measured ordering temperature for 7 of 9 in our first test but only 1 of 11 in a second, where it gave 0.1 to 2 times the measured one, and it was far too high for a ferromagnetic iodide."}, "notes": ["These values belong to the calculated collinear order, which may well not be the real one, and another order would have others.", "The couplings are from the energies of collinear orders, with the relaxed crystal held. 26 runs were made, in cells of up to 24 atoms. The k-meshes have 32 to 64 points.", "In a ferrimagnet the Curie–Weiss temperature describes only the susceptibility far above the transition, and says little about the transition itself.", "The Curie–Weiss temperature is much rougher than an ordering temperature, and can have the wrong sign where couplings compete.", "A coupling's neighbours are the number of such pairs that an atom of its first site has, on average.", "With a U the couplings and magnons may still be too strong. Classical spins order too low, which can hide that in the temperature.", "The remaining notes are on the crystal's structure and ground state.", "In our tests on five chlorides and bromides, the gap in r²SCAN with a U was up to 1.5 eV too narrow. We have tested no fluoride, whose gap may be several eV too narrow.", "r²SCAN+U can choose the wrong magnetic order, or give one to a crystal that really has none."], "caution": "The crystal's structure or ground state is in some doubt; see the notes after the results.", "values": {"curie_temperature_K": 20, "mean_field_temperature_K": 34, "curie_weiss_temperature_K": -13, "model_keeps_the_order": true, "magnon_bandwidth_meV": 6.6, "spin_wave_stiffness_meV_Å2": 23, "exchange_stiffness_pJ_per_m": 0.18, "mean_spins_with_what_they_induce_μB": {"Mn": 5.0, "Cr": 4.0}, "chief_couplings": [{"pair": "Cr–Cr", "distance_Å": 3.3, "neighbours": 1, "spins": "parallel", "J_meV": 0.08}, {"pair": "Cr–Cr", "distance_Å": 3.41, "neighbours": 1, "spins": "parallel", "J_meV": 3.84}, {"pair": "Cr–Cr", "distance_Å": 4.76, "neighbours": 4, "spins": "parallel", "J_meV": 0.06}, {"pair": "Cr–Cr", "distance_Å": 5.59, "neighbours": 2, "spins": "parallel", "J_meV": 0.18}, {"pair": "Cr–Cr", "distance_Å": 5.72, "neighbours": 2, "spins": "parallel", "J_meV": 0.09}, {"pair": "Cr–Cr", "distance_Å": 6.62, "neighbours": 2, "spins": "parallel", "J_meV": 0.04}, {"pair": "Cr–Cr", "distance_Å": 6.71, "neighbours": 2, "spins": "parallel", "J_meV": 0.04}, {"pair": "Mn–Cr", "distance_Å": 3.72, "neighbours": 2, "spins": "opposed", "J_meV": -1.22}, {"pair": "Mn–Cr", "distance_Å": 3.72, "neighbours": 4, "spins": "opposed", "J_meV": -1.2}, {"pair": "Mn–Cr", "distance_Å": 3.93, "neighbours": 2, "spins": "opposed", "J_meV": -0.62}, {"pair": "Mn–Cr", "distance_Å": 5.8, "neighbours": 2, "spins": "opposed", "J_meV": -0.05}, {"pair": "Mn–Cr", "distance_Å": 6.0, "neighbours": 4, "spins": "opposed", "J_meV": 0.02}, {"pair": "Mn–Cr", "distance_Å": 6.31, "neighbours": 2, "spins": "opposed", "J_meV": 0.04}, {"pair": "Mn–Mn", "distance_Å": 4.76, "neighbours": 4, "spins": "parallel", "J_meV": -0.03}, {"pair": "Mn–Mn", "distance_Å": 6.62, "neighbours": 2, "spins": "parallel", "J_meV": -0.05}, {"pair": "Mn–Mn", "distance_Å": 6.71, "neighbours": 2, "spins": "parallel", "J_meV": -0.04}]}, "structure": {"cell": {"a": 6.852, "b": 6.616, "c": 6.707, "beta": 94.84}, "sites": [["Zn", "2a", 0, 0, 0], ["Mn", "2c", 0, 0, 0.5], ["Cr", "4i", 0.4958, 0, 0.2455], ["F", "4i", 0.2893, 0, 0.0203], ["F", "4i", 0.3018, 0, 0.5256], ["F", "8j", 0.0004, 0.1976, 0.2418]], "relaxed_in": "r²SCAN+U (U = 1.7 eV on Mn and 1 eV on Cr)", "starting_structure": "a calculated one from the Alexandria database"}, "ground_state": {"method": "r²SCAN+U", "program": "dft", "energy_above_hull_meV_per_atom": 45, "magnetic_order": "ferrimagnetic", "kind_of_order_is_decided_in_this_method": false}, "notes_on_the_results": {"notes": ["They are fitted to E = −Σ J e·e over pairs of unit vectors, so a positive J favours parallel spins. There are 16 couplings, out to 6.7 Å, which take in those of longer bonds. The fit has no separate term for 2 bonds within that reach, the shortest at 5.99 Å, so their couplings are either missing or taken in by others. The fit misses the energies by 0.00 meV per spin, where those energies span 6.1 meV per spin.", "All of one atom's couplings add up to: Mn +8.11, Cr +9.07 meV. In such a sum each counts as positive where it favours this order. In the model, parallel spins lie 5.6 meV per spin above this order, with the structure held.", "In the model this order is stable against every small turn, so no spiral, canting or other order lies lower.", "The magnons are from linear spin-wave theory without anisotropy. Their stiffness is the geometric mean of three principal values that run from 8.9 to 40 meV Å².", "With the same couplings, quantum spins that all had one S would have mean-field and Curie–Weiss temperatures (S + 1)/S times as large as these classical ones. But the model's moments differ in size, and if the real spins do too, no such factor holds.", "The remaining notes are on the crystal's structure and ground state.", "The magnetic order is undecided, since the lowest states are too close to rank with confidence.", "The gap depends on the order: in r²SCAN+U and on the same k-points, another state, with opposed spins and no net moment, has a gap that is 0.06 eV wider."]}, "run_times": {"this_property": ["r²SCAN+U single point, 13 runs (spin-polarised): from 14 s (12 atoms, 64 k-points) to 40 s (24 atoms, 32 k-points) on 4 vCPUs (AMD EPYC), summing to 5.1 min.", "r²SCAN+U single point, 13 runs (24 atoms, spin-polarised): from 6 s (36 k-points) to 20 s (32 k-points) on 16 vCPUs (AMD EPYC), summing to 2.5 min.", "UppASD, classical Heisenberg Monte Carlo temperature scan with the model's ground state and spin waves (3 spins and 34 couplings per cell, supercells of some thousands of spins): 22 s on 16 vCPUs (AMD EPYC).", "Together these used 66 vCPU-minutes."]}}